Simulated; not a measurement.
{"step": "CHNH* → HCN* + H*", "face": "Ir(111)", "about": "Part of a network of reactions for the thermal atomic layer deposition of Ir on itself. The slab was cut from the crystal at rev-vdW-DF2's lattice (a = 3.859 Å), and is 11.1 Å thick, with its lowest 67% of atoms held. In rev-vdW-DF2's tests of this slab with Cl, CO and an adatom, a finer k-mesh than the energies' moved an energy of adsorption by up to 0.02 eV (1.0%), a wider cell (where the site was the same) by 0.05 eV (2.3%), and more held layers by 0.06 eV (2.9%), where the percentages are of those energies' mean size.", "method": "Plane-wave PAW DFT in our DFT code. rev-vdW-DF2 made the structures and vibrations, from starts that learned potentials proposed, and r²SCAN+rVV10, optB88-vdW and RPBE are single points on those structures. optB88-vdW is close kin to rev-vdW-DF2, so their agreement shows little, and RPBE has no dispersion, so it binds large fragments too weakly. A star marks what is adsorbed. Each fragment is alone in its cell on a clean face, where a film that grows is crowded and rough. Energies are electronic, with no zero-point energy unless they say so. The slab is Ir96, with its lowest 64 atoms held, in a cell of 1.03 nm² by 27.5 Å, with a dipole correction. Its k-mesh is 2×2 shifted for structures and 3×3 shifted for energies, which are extrapolated from a Gaussian smearing of 0.2 eV. Each energy had a search for lower electronic states. rev-vdW-DF2's also tested for a magnet, and the other methods have spin only where it found one. Wavenumbers are with the slab held still, so by the reduced mass the stretch of a bond to one of its atoms is too low, by up to about half where that atom is much the lighter. Reactants and products are each at their lowest found, and apart, from runs that aren't among those timed here. Atoms count as bonded within 1.22 times the sum of their covalent radii plus 0.1 Å, and hollows of different stacking aren't told apart.", "search": "The learned potential PET-MAD began 18 scans and 40 guesses with the bonds half made, and refined the lowest, which it also tried at 24 other places. Another learned potential climbed from 32 copies of the lowest tops. DFT tried 4 of the lowest paths, and a lower one may exist. Moves between sites and conformers are taken to be faster than the step. One calculator jumped between all these structures, which is the likely cause of any warning on its trajectory's energy.", "known_errors": ["Against 15 barriers of small molecules on Ru, Rh, Ir and NiAl, derived from measurements (three are those of functionals that match molecular beams, one of them RPBE), the mean absolute error was 0.41 eV (46% of the mean size) in rev-vdW-DF2, 0.50 (55%) in r²SCAN+rVV10, 0.35 (39%) in optB88-vdW and 0.16 (18%) in RPBE. On average rev-vdW-DF2 put the 7 from the gas 0.56 eV (77%) too low, the 5 splittings on the surface 0.29 eV (31%) too low and the 3 recombinations 0.28 eV (22%) too high. In rev-vdW-DF2, 29 differences between them of over 0.2 eV (0.87 on average) were 58% off, and 86% had the right sign. So rev-vdW-DF2 missed our pass mark (0.2 eV and 25%, with differences under 50% off and 85% right in sign). RPBE met it. Trends between faces are barely tested. No measured case had a halogen, a precursor or a large ligand, or was on Mo or a silicide.", "A random 162 steps were searched again on PET-MAD alone, about three times as hard and from another seed. In rev-vdW-DF2 its top was over 0.1 eV lower (about 14% of a typical barrier) in 24, and that much higher in 11. Only 10 of the lower ones were converged saddles that lead to the products, and those were at most 0.5 eV lower.", "As a test of the program alone, VASP made r²SCAN+rVV10 single points on the same structures for 1099 steps of smaller fragments without spin. Its barriers differed from our DFT code's by a mean 0.004 eV (0.6% of their mean size), and by at most 0.03."], "outcome": "The top is a saddle that was converged on DFT's forces, with a negative curvature along its mode. DFT relaxations from its two sides gave the structures before and after it. Those could stop at 0.05 eV/Å, so either may be a shelf and no true minimum.", "top_above_the_reactants_eV": {"rev-vdW-DF2": 1.34, "r²SCAN+rVV10": 1.4, "optB88-vdW": 1.45, "RPBE": 1.46, "range": "0.12 eV, 8% of their mean size (0.11 eV without RPBE)"}, "reaction_energy_eV": {"rev-vdW-DF2": 0.46, "r²SCAN+rVV10": 0.4, "optB88-vdW": 0.53, "RPBE": 0.54, "range": "0.14 eV, 29% of their mean size (0.13 eV without RPBE)", "signs": "agree"}, "rates": {"about": "By transition-state theory, at kT/h over the highest in free energy of the top and the two sides, with no tunnelling, diffusion or count of equivalent paths. Where two fragments meet, a constant is per site, and is to be multiplied by both coverages. The adsorbate's atoms vibrate harmonically on a rigid slab, with imaginary modes and those under 50 cm⁻¹ raised to that, which understates the entropy of what is loosely bound.", "°C": [200, 300, 400], "forward": {"rev-vdW-DF2_zero_point_change_to_the_top_eV": -0.22, "rev-vdW-DF2_prefactor_over_the_top_at_300_°C_per_s": "6.4e+12", "log10_rate_constant_per_s": {"rev-vdW-DF2": [0.8, 2.9, 4.5], "r²SCAN+rVV10": [0.2, 2.5, 4.1], "optB88-vdW": [-0.3, 2.0, 3.7], "RPBE": [-0.4, 1.9, 3.6], "range": [1.2, 1.0, 0.9], "range_without_RPBE": [1.1, 0.9, 0.8]}}, "backward": {"rev-vdW-DF2_zero_point_change_to_the_top_eV": -0.07, "rev-vdW-DF2_prefactor_over_the_top_at_300_°C_per_s": "5.9e+12", "log10_rate_constant_per_s": {"rev-vdW-DF2": [4.1, 5.6, 6.7], "r²SCAN+rVV10": [2.8, 4.6, 5.8], "optB88-vdW": [3.7, 5.3, 6.4], "RPBE": [3.7, 5.3, 6.4], "range": [1.3, 1.0, 0.9], "range_without_RPBE": [1.3, 1.0, 0.9]}}}, "in_rev-vdW-DF2": {"apart": {"CHNH*": "C to 1 Ir; N to 1 Ir", "HCN*": "C to 2 Ir; N to 2 Ir", "H*": "H to 1 Ir"}, "along_the_path": {"before": {"eV_against_the_top_on_the_structures_mesh": -1.21, "parting_N3–H4_Å": 1.02, "bonded": "C to 2 Ir; N to 2 Ir"}, "top": {"eV_against_the_top_on_the_structures_mesh": 0.0, "parting_N3–H4_Å": 1.41, "bonded": "C to 2 Ir; N to 2 Ir; H to 1 Ir"}, "after": {"eV_against_the_top_on_the_structures_mesh": -0.75, "parting_N3–H4_Å": 2.74, "bonded": "C to 2 Ir; N to 2 Ir; H to 1 Ir"}}, "at_the_top": {"bonds_to_the_slab_Å": {"C1–Ir(s)": [2.07, 2.15], "N3–Ir(s)": [2.01, 2.36], "H4–Ir(s)": [1.83]}, "own_bonds_Å": {"C1–H2": 1.1, "C1–N3": 1.36}, "bader_charge_e": -0.35, "bader_charges_e": {"C1": 0.23, "H2": 0.1, "N3": -0.9, "H4": 0.21}, "work_function_eV": {"clean": 5.75, "with_it": 5.45}, "d_band_centre_of_the_bonded_atoms_when_clean_eV": -2.13, "largest_move_of_a_slab_atom_Å": 0.12, "wavenumbers_cm-1": "1431i 198 280 360 480 557 708 760 1108 1111 1167 3009", "structure_Å": "C1 0.00 0.00 1.68; H2 0.58 0.28 2.57; N3 -0.77 -1.12 1.69; H4 -0.41 -2.47 1.58; Ir(s) -0.48 1.27 0.12; Ir(s) 0.94 -1.08 0.07; Ir(s) -1.92 -1.12 0.05; Ir(s) -0.47 -3.50 0.07"}}, "run_times": ["a search for a fragment's poses with the learned potential PET-MAD (100 atoms): 229 s on 16 vCPUs (AMD EPYC).", "a search for a step's saddles with the learned potential PET-MAD (100 atoms): 1,525 s on 16 vCPUs (AMD EPYC).", "rev-vdW-DF2 search for a saddle and its ends in our DFT code, with the learned potential PET-MAD choosing the steps, 2 runs (100 atoms): 547 to 1,584 s each on 16 vCPUs (AMD EPYC).", "rev-vdW-DF2 relaxation of a slab in our DFT code (96 atoms): 58 s on 16 vCPUs (AMD EPYC).", "rev-vdW-DF2 single point on a slab in our DFT code, with a search for lower electronic states, 3 runs (96 to 100 atoms): 30 to 694 s each on 16 vCPUs (AMD EPYC).", "r²SCAN+rVV10 single point on a slab in our DFT code, with a search for lower electronic states, 2 runs (96 to 100 atoms): 206 to 356 s each on 16 vCPUs (AMD EPYC).", "optB88-vdW single point on a slab in our DFT code, with a search for lower electronic states, 2 runs (96 to 100 atoms): 52 to 105 s each on 16 vCPUs (AMD EPYC).", "RPBE single point on a slab in our DFT code, with a search for lower electronic states, 2 runs (96 to 100 atoms): 39 to 75 s each on 16 vCPUs (AMD EPYC).", "searches for saddles and their ends with a learned potential, and not DFT (100 atoms): 14 s on one shared H100.", "rev-vdW-DF2 force constants of an adsorbate by finite differences in our DFT code (100 atoms): 550 s on 16 vCPUs (AMD EPYC)."]}